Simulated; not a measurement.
{"formula": "TmAu2", "space_group": "I4/mmm", "property": "relaxed structure and ground state", "method": {"name": "AM05", "program": "VASP 6.6.1", "in_general": "The crystal is relaxed with density functional theory in VASP, a plane-wave PAW code, using AM05, a GGA functional, with spin. DFT starts from a learned potential's guess (PET-MAD or PET-OMat) where that lies near the starting structure, and from the starting structure too where the guess goes far. A few collinear magnetic orders are tried wherever a moment survives, and the relaxation keeps the starting symmetry unless such an order lowers it. All this is at 0 K, for perfectly ordered crystals, without zero-point energy, spin–orbit coupling, a Hubbard U or long-range dispersion forces. VASP gives the energies, forces and stresses, and our own optimiser moves the atoms and the cell, with the stress corrected for the finite cutoff.", "caveats": ["Holding 4f in the core can leave false steps in formation energy against La and Lu, which keep it in the valence. We haven't measured them in AM05. A frozen 4f shell overstates the lanthanides' contraction. In our r²SCAN tests against measured cells, insulators' volumes were typically 2% too large with Pr or Nd and 1 to 2% too small with Dy to Tm, against 0.5% too large with Y, La or Lu.", "Our PAW files hold the 4f electrons of Tm in the core, as those of a trivalent ion, so its 4f moments and levels are left out unless a method treats that shell by name."]}, "notes": ["Tm is calculated as trivalent, with its 4f electrons held in the core, so their moment and levels are left out.", "Holding 4f in the core can leave false steps in formation energy against La and Lu, which keep it in the valence. We haven't measured them in AM05. A frozen 4f shell overstates the lanthanides' contraction. In our r²SCAN tests against measured cells, insulators' volumes were typically 2% too large with Pr or Nd and 1 to 2% too small with Dy to Tm, against 0.5% too large with Y, La or Lu."], "values": {"volume_Å3_per_atom": 19.46, "density_g_per_cm3": 16.01, "formation_energy_eV_per_atom": -0.887, "band_gap_eV": 0.0, "magnetic_order_without_4f_moments": "none"}, "structure": {"cell": {"a": 3.631, "c": 8.854}, "sites": [["Tm", "2a", 0, 0, 0], ["Au", "4e", 0, 0, 0.3348]], "relaxed_in": "AM05", "starting_structure": "a measured one from the Crystallography Open Database", "before_relaxation": {"space_group": "I4/mmm", "cell": {"a": 3.644, "c": 8.896}, "sites": [["Tm", "2a", 0, 0, 0], ["Au", "4e", 0, 0, 0.333]]}}, "measured": ["Measured at an unlisted temperature: a = 3.644 Å and c = 8.896 Å (Atoji, The Journal of Chemical Physics, 1970; COD 1510472). The relaxed volume is 1.2% smaller. In the measured cell, the relaxed fractional coordinates put every atom within 0.02 Å of its measured place."], "notes_on_the_results": {"notes": ["Relaxed TmAu₂: space group I4/mmm, 3 atoms in the primitive cell, 19.46 Å³ per atom, 16.01 g/cm³", "Neighbours: Tm has 10 Au at 2.96 Å and 4 Tm at 3.63 Å. Au has 5 Au (1 at 2.93 and 4 at 2.97 Å) and 5 Tm at 2.96 Å.", "Formation energy: −0.887 eV per atom, from hcp Tm (space group P6_3/mmc) and fcc Au (space group Fm-3m).", "Magnetism: no moments. No lower state came from starting with parallel spins. Tm's 4f moment is left out, since its 4f electrons are held in the core.", "Band gap (AM05): none, so it is a metal. The density of states at the Fermi level, averaged over about 0.1 eV, is 0.32 per eV per atom."]}, "run_times": {"this_calculation": ["VASP, AM05 single point, 3 runs (3 atoms, light settings): from 9 s (400 k-points) to 19 s (400 k-points, spin-polarised) on 16 vCPUs (Intel Xeon), summing to 40 s.", "The learned potential PET-OMat, finite-difference Hessian to precondition DFT's relaxation, 2 runs (3 atoms): 7 to 8 s each on 4 vCPUs (AMD EPYC).", "VASP, AM05 relaxation, 2 runs (3 atoms): 45 s (400 k-points, 4 steps) and 79 s (1,944 k-points, 3 steps) on 16 vCPUs (Intel Xeon).", "VASP, AM05 single point with band energies (3 atoms, 864 k-points, bands at 184 k-points): 31 s on 16 vCPUs (AMD EPYC).", "Together these used 53 vCPU-minutes."]}}